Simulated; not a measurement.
{"formula": "KPb2BiCl8", "space_group": "P2/m", "property": "relaxed structure and formation energy", "method": {"name": "r²SCAN+rVV10", "program": "dft"}, "notes": ["A learned potential took the relaxation's first steps, and DFT finished it. No distortion of lower symmetry was looked for, except any that an order of spins or orbitals brings, so the crystal may be unstable against one.", "The values with spin–orbit coupling rest on a further run, with no atom moved. All the others leave it out. In our tests on four compounds of Pb, formation energies lay 0.12 eV per atom below measured enthalpies on average without the coupling, and 0.03 below with it.", "The hull is built from a list of measured and predicted phases of these elements, in the same method. Most of those were relaxed by a learned potential and then loosely by DFT, which in a few left the potential's cell as it was.", "Without spin–orbit coupling, which lowers free atoms of Tl, Pb, Bi and Po, the cohesive energy is too high.", "A label such as Cl1 counts that element's sites, in the structure's order.", "The formation energy is relative to bcc K, fcc Pb, rhombohedral Bi and Cl₂ molecules.", "Our list of phases has no other structure of this formula, so none was compared.", "Without spin–orbit coupling, the gap in r²SCAN+rVV10 of a compound of Pb, Bi or Po can be far wider than the real one, as it is in PbTe and Bi₂Te₃.", "With spin–orbit coupling a gap in r²SCAN+rVV10 is usually too narrow, so it needn't be nearer the real one than the gap without."], "structure": {"cell": {"a": 6.539, "b": 8.767, "c": 6.617, "beta": 90.36}, "sites": [["K", "1a", 0, 0, 0], ["Pb", "2l", 0.5, 0.247, 0.5], ["Bi", "1b", 0, 0.5, 0], ["Cl", "2m", 0.2604, 0, 0.6249], ["Cl", "2n", 0.2309, 0.5, 0.6568], ["Cl", "4o", 0.2497, 0.2763, 0.1407]], "relaxed_in": "r²SCAN+rVV10", "before_relaxation": {"source": "a calculated one from the Alexandria database", "space_group": "P2/m", "cell": {"a": 6.643, "b": 8.918, "c": 6.882, "beta": 90.72}, "sites": [["K", "1a", 0, 0, 0], ["Pb", "2l", 0.5, 0.2474, 0.5], ["Bi", "1b", 0, 0.5, 0], ["Cl", "2m", 0.2798, 0, 0.6423], ["Cl", "2n", 0.2477, 0.5, 0.6806], ["Cl", "4o", 0.2325, 0.2782, 0.1612]]}}, "values": {"formation_energy_eV_per_atom": -1.483, "energy_above_hull_meV_per_atom": 65, "cohesive_energy_eV_per_atom": 3.16, "band_gap_eV": 3.26, "gap_is_direct": false, "least_direct_gap_eV": 3.59, "density_g_per_cm3": 4.14, "volume_Å3_per_atom": 31.61, "magnetic_order": "none", "formation_energy_with_spin_orbit_eV_per_atom": -1.394, "band_gap_with_spin_orbit_eV": 2.29, "least_direct_gap_with_spin_orbit_eV": 2.57, "dimensions_of_bonding": 3, "is_polar": false, "nearest_neighbours_Å": {"Bi–Cl": 2.71, "Pb–Cl": 2.8, "K–Cl": 3.02}, "neighbours": {"K": "6 Cl (2 at 3.02 and 4 at 3.06 Å) [KCl₆ octahedron, angles 75 to 105°]", "Pb": "6 Cl (2 at 2.80, 2 at 2.89 and 2 at 3.02 Å) [PbCl₆ octahedron, angles 79 to 98°]", "Bi": "6 Cl (4 at 2.71 and 2 at 2.74 Å) [BiCl₆ octahedron]", "Cl1": "2 Pb at 2.80 Å and 1 K at 3.02 Å", "Cl2": "1 Bi at 2.74 Å and 2 Pb at 3.02 Å", "Cl3": "1 Bi at 2.71 Å, 1 Pb at 2.89 Å and 1 K at 3.06 Å"}, "lowest_mixture_of_other_formulas": [{"formula": "PbCl2", "space_group": "Pnma", "share_of_atoms": 0.5, "formation_energy_eV_per_atom": -1.464, "structure_is_from": "the Materials Project"}, {"formula": "K2BiCl5", "space_group": "Pnma", "share_of_atoms": 0.333, "formation_energy_eV_per_atom": -1.835, "structure_is_from": "Alexandria"}, {"formula": "BiCl3", "space_group": "Cmc2_1", "share_of_atoms": 0.167, "formation_energy_eV_per_atom": -1.23, "structure_is_from": "our own calculations"}], "energy_above_that_mixture_meV_per_atom": 65}, "notes_on_the_results": {"notes": ["Through its 6 Cl, Pb shares edges with 2 Pb, and corners with 4 Bi. Through its 6 Cl, Bi shares corners with 8 Pb. That count leaves out K.", "No moments survive from a start with parallel spins.", "The band gap is indirect, from the zone-boundary point k = (0, 0.5, 0) to the zone-boundary point k = (0, 0, 0.5). The least direct gap lies at the zone-boundary point k = (0.5, 0, 0). Here k is in the reciprocal axes of the conventional cell."], "on_the_method": {"known_error": "On compounds with a large volume per atom in our tests, it missed measured formation enthalpies by 0.06 eV per atom and volumes by 1.7% on average. Its competing phases and elements may have used any of our builds. Put on one zero, their energies agreed within 0.13 meV per atom in nine of ten, but about one magnetic run in fifty ended in another state."}}, "run_times": {"relaxation_and_ground_state": ["The learned potential PET-MAD, first guess at the structure, which DFT may not use (12 atoms): 9 s on 4 vCPUs (Intel Xeon).", "r²SCAN+rVV10 single point, 2 runs (12 atoms): 8 s (3×3×3 k-mesh) and 19 s (24 k-points, spin-polarised) on 4 vCPUs (Intel Xeon).", "r²SCAN+rVV10 single point (12 atoms, 96 k-points): 4 s on 16 vCPUs (AMD EPYC).", "r²SCAN+rVV10 relaxation (12 atoms, 24 k-points, 6 steps): 12 s on 16 vCPUs (Intel Xeon).", "r²SCAN+rVV10 single point with band energies, 2 runs (12 atoms, 36 k-points): 9 s (bands at 40 k-points) and 19 s (bands at 89 k-points) on 16 vCPUs (Intel Xeon).", "r²SCAN+rVV10+SOC single point with band energies, 2 runs (12 atoms, 3×3×3 k-mesh): 11 s (with a search for the band edges over many further k-points) and 12 s (bands at 13 k-points) on 16 vCPUs (Intel Xeon).", "Together these used 20 vCPU-minutes."]}}